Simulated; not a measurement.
{"formula": "LaPt5Si2", "space_group": "Immm", "property": "optical response and colour of a metal", "method": {"name": "r²SCAN", "program": "dft", "known_error": "In our tests on 21 metals, its reflectance near 633 nm missed the measured one by 4 percentage points in the median, but by 19 to 28 in copper, TiN and AuAl₂, and in an earlier test by 38 in VN."}, "notes": ["The spectrum is that of independent particles, without local fields or spin–orbit coupling. The free electrons' damping isn't calculated, but taken as 0.1 eV. The transitions between bands are smeared by 0.1 eV, and their lifetimes, which would smooth peaks and dips, are left out.", "A reflectance is a flat surface's at normal incidence, and the colour is that of its mirror reflection in daylight. They and ε are means over polarisations. The film is free-standing and has that mean ε, and the sunlight is AM1.5G. The sphere is far smaller than the wavelength, and a value for a range is a mean over photon energy.", "r²SCAN misplaces the f levels of La, so the transitions from or to them are unreliable.", "The lowest plasmon is taken as the first energy at which ε₁ rises through zero with an ε₂ under 2, or under 5 if that zero is sharp. The strongest peak of energy loss can lie far higher. Over 8 eV ε₁ often grazes zero, so the plasmon can be many eV wide, and another zero could have counted. Its energy hasn't been tested against measurement."], "structure": {"cell": {"a": 3.993, "b": 7.007, "c": 9.751}, "sites": [["La", "2a", 0, 0, 0], ["Pt", "2d", 0.5, 0, 0.5], ["Pt", "8l", 0, 0.1984, 0.3491], ["Si", "4j", 0.5, 0, 0.2562]], "relaxed_in": "r²SCAN", "starting_structure": "a calculated one from the Open Quantum Materials Database"}, "values": {"unscreened_plasma_energy_of_free_electrons_eV": 3.58, "least_unscreened_plasma_energy_over_polarisations_eV": 3.27, "polarisation_of_plasmon_and_onset": "along b", "lowest_plasmon_eV": 15.74, "interband_onset_eV": null, "reflectance_percent": {"450 nm": 49, "550 nm": 50, "633 nm": 54, "650 nm": 53}, "permittivity_at_633_nm": {"ε1": 0.24, "ε2": 20}, "interband_ε2": {"0.5 eV": 50, "0.75 eV": 46, "1 eV": 38, "1.25 eV": 27, "1.5 eV": 25, "2 eV": 20, "3 eV": 12, "5 eV": 7.6}, "colour_CIELAB": {"L*": 77, "a*": 2, "b*": 2, "C*": 3}, "sunlight_absorbed_by_an_opaque_piece_percent": 44, "daylight_through_a_10_nm_film_percent": 26, "width_of_hyperbolic_range_eV": 0.0, "absorption_of_a_small_sphere_in_water_um2_per_um3": {"400 to 700 nm": 16, "700 to 1350 nm": 5.4}, "mean_interband_ε2_from_800_to_2500_nm": 36}, "ground_state": {"method": "r²SCAN", "program": "dft", "energy_above_hull_meV_per_atom": 67, "magnetic_order": "none"}, "notes_on_the_results": {"notes": ["The free electrons' plasma energy is 3.58 eV (3.4 along a, 4.1 along b and 3.3 along c). The plasmon is given for light polarised along b, where the crystal conducts best. That polarisation's ε₁ first rises through zero at 1.51 eV, but with an ε₂ of 25 that is too damped to count as a plasmon. The lowest zero that is sharp, or has little loss, is the plasmon at 15.74 eV.", "For light polarised along b, the ε₂ of the transitions between bands is already over 1 at 0.3 eV, the lowest energy that is looked at, so no onset is given. A clear window, in which it stays under 1 just above the plasmon, is looked for only where the plasmon lies under 5 eV.", "At 633 nm, by axis, ε is 3.3 + 19i along a, −1.7 + 22i along b and −0.82 + 19i along c. Depending on the polarisation, it reflects 51% along a, 57% along b and 54% along c, a contrast of 6 points.", "The absorption of a small sphere of it in water has no strong, clear peak between 0.5 and 5 eV, but rises to 53 μm² per μm³ by 5 eV. The sphere's plasmon needs ε₁ near −3.5 and a small ε₂.", "From 1.19 eV to 3.40 eV, ε₁ is negative for one polarisation and positive for another, and that is the widest of several such stretches. But to count as hyperbolic it has to be larger in size than ε₂ in both, and no such range is 0.05 eV wide. Within that stretch it comes nearest at 2.76 eV, where ε is 2.6 + 15i along a, −1.1 + 14i along b and −2.4 + 14i along c."]}, "run_times": {"this_property": ["r²SCAN single point with independent-particle optics (8 atoms, 540 k-points, 78 empty bands, k·p interpolation between the k-points): 47 min on 4 vCPUs (AMD EPYC)."]}}